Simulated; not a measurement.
{"formula": "BiAuO2", "space_group": "R-3m", "property": "refractive index and optical absorption", "method": {"name": "r²SCAN by independent particles, moved to HSE06's gap, without excitons, local fields, phonons or spin–orbit coupling", "program": "dft", "known_error": "In our tests on 54 crystals with direct gaps over 1.2 eV, it missed the refractive index measured below the gap by 3% on average, while Abbe numbers were about a quarter too high, and absorption near the edge was often only half the measured."}, "notes": ["If p, d or f levels of Bi and Au form a band edge, spin–orbit coupling mixes them, which can brighten a weak or forbidden transition, though not one that parity forbids, and can shrink the spread between polarisations.", "The onsets share the error of HSE06's gap. In our tests on 56 compounds of Tl, Pb or Bi, HSE06 without spin–orbit coupling missed the measured gap by 0.5 eV on average, and was usually too wide.", "The remaining notes are on the crystal's structure and ground state.", "With spin–orbit coupling a gap in r²SCAN is usually too narrow, so it needn't be nearer the real one than the gap without."], "caution": "Some of these results are doubtful; see the notes after them.", "structure": {"cell": {"a": 3.734, "c": 18.3}, "sites": [["Bi", "3a", 0, 0, 0], ["Au", "3b", 0, 0, 0.5], ["O", "6c", 0, 0, 0.3901]], "relaxed_in": "r²SCAN", "starting_structure": "a calculated one from the Alexandria database"}, "values": {"refractive_index_at_long_wavelengths": 2.42, "electronic_permittivity": 5.86, "refractive_index_at_589_nm": 2.56, "refractive_index_at_589_nm_by_polarisation": {"across c": 2.63, "along c": 2.41}, "birefringence_at_long_wavelengths": 0.148, "birefringence_at_589_nm": 0.215, "abbe_number": null, "onset_of_direct_absorption_at_1_per_μm_eV": 3.08, "onset_above_band_gap_eV": 1.5, "onset_of_direct_absorption_at_10_per_μm_eV": 3.6, "direct_absorption_at_589_nm_per_μm": 0, "efficiency_of_an_ideal_solar_cell_0.5_μm_thick_by_direct_absorption_percent": 2.0}, "ground_state": {"method": "r²SCAN", "program": "dft", "energy_above_hull_meV_per_atom": 140, "magnetic_order": "none"}, "notes_on_the_results": {"notes": ["Every transition is moved up by 0.90 eV, which makes the least direct gap 2.92 eV, as in HSE06. The band gap in HSE06 is 1.58 eV, and without phonons nothing is absorbed between the two.", "The transition across r²SCAN's least direct gap, at Γ, is weak: its Kane energy 2|p|²/m is 0.64 eV, as a mean over polarisations (0.95 across c and 0.00 along c). That is summed over the 2 transitions within about 0.03 eV of the lowest. The first transition at that point whose mean Kane energy is 1 eV or more lies 2.26 eV higher.", "Some polarisation reaches 1 per μm at 2.99 eV, and at 3.29 eV all of them do, a spread of 0.30 eV. By axis, it is first reached at 2.99 eV across c and 3.29 eV along c.", "Up to 10 eV, the mean ε₂, smoothed by 0.1 eV, has peaks of 7.8 at 5.3 eV, 8.9 at 6.2 eV and 6.6 at 7.5 eV.", "The mean index rises by 0.1252 from 656 to 486 nm, for an Abbe number of 12.5, which doesn't count, since with phonons the crystal would absorb some of that light across its indirect gap.", "Sunlight (AM1.5G) offers 26.2 mA/cm² above the band gap of 1.58 eV, of which a film 500 nm thick on a mirror, with no reflection at its front, absorbs 1.8 by direct transitions. With only the radiative loss of a perfect absorber with that gap, a film's efficiency would be 2.0%. With so indirect a gap a real film also absorbs with a phonon's help, as silicon does, and could be far more efficient.", "Spin–orbit coupling, which is left out, narrows the least direct gap by 0.56 eV, and may move the onsets by as much. A solar cell's efficiency could be far from this one.", "The remaining notes are on the crystal's structure and ground state.", "Another structure of this formula, one from the Materials Project in space group P2_1/m, lies 91 meV per atom below the crystal.", "In our tests on compounds of Rh, Ir, Pd, Pt or Au with oxygen or a halogen, so narrow a gap in r²SCAN was typically 45 to 65% narrower than HSE06's, which may itself be too wide."]}, "run_times": {"this_property": ["HSE06 single point with band energies (4 atoms, 196 k-points, bands at 2 k-points): 14 s on 16 vCPUs (Intel Xeon).", "r²SCAN single point with independent-particle optics (4 atoms, 500 k-points, 39 bands, k·p interpolation between the k-points): 27 s on 4 vCPUs (Intel Xeon).", "r²SCAN single point with independent-particle optics (4 atoms, 500 k-points, 1 k-point for the optics, 8 empty bands): 9 s on 4 vCPUs (Intel Xeon).", "Together these used 6.1 vCPU-minutes."]}}